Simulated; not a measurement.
{"formula": "PrNi9In2", "space_group": "P4/mbm", "property": "magnetic ground state among collinear orders", "method": {"name": "r²SCAN", "program": "our DFT code", "known_error": "On metals of V to Ni other than oxides and halides in our tests, it told rightly whether a magnet has a net moment or is an antiferromagnet in 82 of 96, made strong magnets' net moments 14% too large on average, and gave moments to 13 of 22 that have no magnetic order. Its competing phases and elements may have used any of our builds. Put on one zero, their energies agreed within 0.13 meV per atom in nine of ten, but about one magnetic run in fifty ended in another state."}, "notes": ["The moments are spins alone, and a site's is that within a sphere whose radius is about 0.4 of its atom's shortest bond.", "A label such as Ni1 counts that element's sites, in the structure's order.", "Pr is calculated as trivalent, with its 4f electrons held in the core, so their moment and levels are left out. Its PAW file is pslibrary's, regenerated with an added f projector that was set by agreement with VASP.", "Plain r²SCAN's moments in the antiferromagnetic metals that we tested were about right where the measured ones are large, but 1 to 2 μB too high where those are about 2 μB or less. Plain r²SCAN also gives moments, small or large, to many metals that have no magnetic order."], "caution": "Some of these results are doubtful; see the notes after them.", "structure": {"cell": {"a": 8.205, "c": 4.886}, "sites": [["Pr", "2a", 0, 0, 0], ["Ni", "2c", 0, 0.5, 0.5], ["Ni", "8j", 0.0666, 0.2096, 0.5], ["Ni", "8k", 0.1757, 0.6757, 0.2538], ["In", "4g", 0.3761, 0.8761, 0]], "relaxed_in": "r²SCAN", "starting_structure": "a calculated one from the Materials Project"}, "values": {"magnetic_order_without_4f_moments": "antiferromagnetic", "kind_of_order_is_decided_in_this_method": true, "net_moment_without_4f_moments_μB_per_formula_unit": 0.0, "site_moments_without_4f_moments_μB": {"Ni1": [0.55, -0.55], "Ni2": [0.63, -0.63], "Ni3": [0.46, -0.46]}, "list_of_orders": [{"order": "the ground state's order (spins opposed in all of the Ni3–Ni3 pairs at 2.47 Å, none of the Ni1–Ni3 pairs at 3.95 Å and all of the Ni1–Ni1 pairs at 4.86 Å)", "energy_meV_per_magnetic_atom": -8.1}, {"order": "parallel spins", "energy_meV_per_magnetic_atom": 0}, {"order": "spins opposed in none of the Ni3–Ni3 pairs at 2.47 Å, all of the Ni1–Ni3 pairs at 3.95 Å and none of the Ni1–Ni1 pairs at 4.86 Å (0.2 μB on only 1/9 of the Ni)", "energy_meV_per_magnetic_atom": 18.7}]}, "ground_state": {"method": "r²SCAN", "program": "our DFT code", "energy_above_hull_meV_per_atom": 0}, "notes_on_the_results": {"notes": ["By their coarse meshes of k-points, the list's energies can be several meV off.", "Spins are parallel out to 2.45 Å, and opposed in all of the Ni3–Ni3 pairs at 2.48 Å and in none of the Ni2–Ni3 pairs at 2.51 Å. The spins form (001) layers 1.2 to 2.5 Å apart, three up and three down.", "This is the lowest state found from 19 collinear starts. The list's distances and energies, per Ni, are from rougher runs with fewer k-points, on the structure relaxed from parallel spins. With the two compared states relaxed and with the full k-points, this state lies 8.3 meV per Ni below parallel spins. The list leaves out further states, from +18.9 up."]}}